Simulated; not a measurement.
{"formula": "Rb6IF12", "space_group": "R-3", "property": "effective masses", "method": {"name": "r²SCAN without spin–orbit coupling or phonons, as the bare bands' conductivity masses, averaged over each edge's carriers at 300 K", "program": "The DFT code and BoltzTraP2 26.3.1", "known_error": "Our tests don't cover masses that fail their checks, or that are from a gap under 0.1 eV."}, "notes": ["Carrier masses, by BoltzTraP2 on the DFT code's bands in r²SCAN without spin–orbit coupling, whose gap is 0.07 eV. They are averaged over the carriers in all of a band edge's valleys at 300 K, with one relaxation time. Below, k is in the reciprocal axes of the conventional cell. The figures in these notes are only a guide, and aren't given as values.", "Values are capped at 50 mₑ. A heavier mass is only rough, and the interpolation's noise can make it far too light.", "The remaining notes are on the crystal's structure and ground state.", "r²SCAN can choose the wrong magnetic order, or give one to a crystal that really has none."], "caution": "Some of these results are doubtful; see the notes after them.", "structure": {"cell": {"a": 12.046, "c": 11.197}, "sites": [["Rb", "18f", 0.026, 0.2361, 0.6402], ["I", "3a", 0, 0, 0], ["F", "18f", 0.0196, 0.226, 0.3958], ["F", "18f", 0.0226, 0.1466, 0.8987]], "relaxed_in": "r²SCAN", "starting_structure": "a calculated one from the Alexandria database"}, "values": {"electron_mass_mₑ": null, "hole_mass_mₑ": null}, "ground_state": {"method": "r²SCAN", "program": "dft", "energy_above_hull_meV_per_atom": 112, "magnetic_order": "ferromagnetic", "kind_of_order_is_decided_in_this_method": false}, "notes_on_the_results": {"notes": ["Electrons, whose edge lies at Γ: 820 mₑ in the ab plane and 5500 along c, with a harmonic mean of 1100. Their band comes within 0.02 eV of that edge at the zone-boundary point k = (0.5, 0.5, 0), where the gap counts as direct. Their density-of-states mass, that of one band with both spins which would hold as many carriers as all their valleys do, is 17.8 mₑ. At the edge's own wavevector, the next band of its spin lies 4.06 eV higher. Among the states within 0.1 eV of the edge, that vertical distance falls to about 4.01 eV. The other spin's edge lies about 4.02 eV higher.", "Holes, whose edge lies at the zone-boundary point k = (0.5, 0.5, 0): 27.3 mₑ in the ab plane and 210 along c, with a harmonic mean of 38.5. Their density-of-states mass, that of one band with both spins which would hold as many carriers as all their valleys do, is 17.1 mₑ. At the edge's own wavevector, the next band of its spin lies 0.06 eV lower. Among the states within 0.1 eV of the edge, that vertical distance falls to zero. The other spin's edge lies about 0.42 eV lower.", "With a gap under 0.1 eV the masses are unsure, since a slight error in the levels could close it, or change a light mass greatly.", "A check of the slopes at some points suggests that the interpolation makes the holes about 11% too heavy.", "The remaining notes are on the crystal's structure and ground state.", "The magnetic order is undecided, since the lowest states are too close to rank with confidence.", "In r²SCAN, a gap as narrow as this crystal's is often half the real one, or less."]}, "run_times": {"this_property": ["r²SCAN single point with band energies, 5 runs (19 atoms, 224 k-points, spin-polarised): from 15 s (bands at 26 k-points) to 2.4 min (bands at 320 k-points) on 16 vCPUs, summing to 5.3 min.", "BoltzTraP2, band interpolation and Boltzmann transport (19 atoms, 18 bands, 106 irreducible k-points): 5 s on 4 vCPUs (Intel Xeon).", "Together these used 86 vCPU-minutes."]}}